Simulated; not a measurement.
{"material": "GaN with Mg on 12.5% of the cation sites and Mo on 4.17% of the cation sites, stress-free", "series": ["GaN with 3n Mg on cation sites and n Mo on cation sites, in a cell of 48 formula units, stress-free: the number n changes"], "method": "Plane-wave PAW DFT in our DFT code, with static nuclei, in a neutral periodic cell of 48 formula units, Ga40Mg6Mo2N48. Structures were searched with the learned potential PET-MAD, which also proposed the steps, and relaxed on r²SCAN+rVV10's forces at the k-point (¼, ¼, ¼). Values in r²SCAN, PBEsol and LDA are each relaxed again in that functional, on its own lattice, and HSE06's are single points on the r²SCAN+rVV10 structures. Energies, gaps and charges are taken on four k-points that include Γ, after a search for lower electronic states, which also tries spin in the main method, and in the others if the gap is narrow. A gap is between the last filled and the first empty level there, a defect's included. The smooth cutoff is centred at 570 eV, or 510 eV in HSE06. The cell's size and c/a are free, and it keeps its hexagonal shape. The cations are in one fixed quasi-random arrangement. Coordinations are Hoppe's effective ones, with their weighted bond lengths. The dopants' and vacancies' sites aren't searched again in the reversed state, so it can differ in energy. Uniform reversal is a climbing elastic band on which the columns of atoms along c are held in step. The atoms are otherwise free. A barrier is its top over the starting state. That top wasn't tested for a second unstable direction, so a lower way may lie beside it. The polarisation is half the charge that a reversal moves along c, by Berry phases. Those phases, and the images' and the reversed state's energies, are at (¼, ¼, ¼). The steepest slope is the field along c at which the band's own path would run downhill throughout. Nothing is relaxed in a field, so it only estimates the intrinsic coercive field. Real films switch by nuclei and moving walls, at lower fields. The free path holds no atoms, and its barrier depends on the cell's size. It was searched with PET-MAD, on which its way between the saddles rests. The other methods have only the saddle that is highest in the main one.", "known_errors": ["The checks against measurements give mean differences, for r²SCAN+rVV10 unless another method is named. Our marks were set beforehand. A value's is in brackets, and changes between compositions or stresses have to be within 50% of their size, with 80% going the right way.", "The polarisation, against the remanent one of AlScN, AlBN, AlYN, AlGdN, GaScN and ZnMgO films: 7% off on 15 values (mark 10%); the changes are 37% off; 6 of 6 go the right way. This met our marks.", "The steepest slope of a uniform reversal's energy against its polarisation, in stress-free cells, against alloy films' coercive fields: 4.0 times as large on 9 values (mark 50%). This missed our marks. In clamped AlScN it's 6 times. Films switch by nuclei and moving walls.", "That slope's relative changes, against those of coercive fields: the changes are 39% off; 12 of 14 go the right way. This met our marks.", "Barriers have no measured values. Other dopants weren't checked, nor the effects of vacancies.", "VASP's r²SCAN+rVV10 differs by 1% on 6 barriers (of 228 meV per formula unit on average).", "In undoped crystals, on 24 barriers (of 409 meV per formula unit on average), the differences from the RPA are 3% for r²SCAN+rVV10, 4% for r²SCAN, 8% for PBEsol, 4% for LDA and 2% for HSE06.", "The free path is searched twice, the second time harder, and the lower sound one is kept. ", "Our DFT code warns that the Berry phases' mesh is coarse, but 2×2×4 k-points changed 7 polarisations by 0.2% at most.", "Another quasi-random arrangement of the dopants changed 12 uniform barriers by 4% on average, and 19 meV per formula unit at most."], "starting_state": {"r²SCAN+rVV10": {"a_A": 3.214, "c_A": 5.189, "c_over_a": 1.615, "mean_u": 0.379, "least_and_most_buckling_of_a_column_A": [0.53, 0.69], "volume_per_cation_site_A3": 23.21, "by_element": {"Ga": {"coordination": 3.9, "bond_A": 1.943, "bader_charge_e": 1.66}, "Mg": {"coordination": 3.9, "bond_A": 2.047, "bader_charge_e": 1.7}, "Mo": {"coordination": 3.9, "bond_A": 1.87, "bader_charge_e": 2.26}, "N": {"coordination": 3.9, "bond_A": 1.951, "bader_charge_e": -1.69}}}, "gap_eV": {"r²SCAN+rVV10": 1.14, "HSE06": 1.89}}, "uniform_reversal": {"by the layered hexagonal structure": {"motion": "Each buckled layer flattens, and buckles the other way.", "barrier_meV_per_formula_unit": {"r²SCAN+rVV10": 331.4, "r²SCAN": 339.8, "PBEsol": 312.6, "LDA": 321.9, "HSE06": 336.5}, "polarisation_uC_per_cm2": {"r²SCAN+rVV10": 130.0, "r²SCAN": 129.4, "PBEsol": 129.6, "LDA": 132.2}, "steepest_slope_as_a_field_there_and_back_MV_per_cm": {"r²SCAN+rVV10": [30.3, 30.8], "r²SCAN": [30.9, 31.4], "PBEsol": [28.6, 29.1], "LDA": [29.4, 29.9]}, "reversed_state's_energy_meV_per_formula_unit": {"r²SCAN+rVV10": 6.0, "r²SCAN": 6.0, "PBEsol": 5.9, "LDA": 6.1}, "r²SCAN+rVV10": {"anions'_mean_travel_against_the_cations_A": 1.254, "effective_charge_of_an_anion_over_that_travel_e": -3.0, "images": {"charge_switched_uC_per_cm2": [0.0, 7.0, 18.1, 35.9, 61.8, 94.5, 131.7, 166.1, 197.9, 223.7, 241.6, 252.9, 260.0], "energy_meV_per_formula_unit": [0.0, 18.5, 67.4, 138.9, 224.5, 300.2, 331.7, 304.3, 233.3, 148.6, 75.6, 25.2, 6.0], "largest_force_left_eV_per_A": 0.06}}, "top": {"r²SCAN+rVV10": {"a_A": 3.341, "c_A": 4.645, "c_over_a": 1.39, "mean_u": 0.5012, "least_and_most_buckling_of_a_column_A": [-0.02, 0.01], "volume_per_cation_site_A3": 22.45, "by_element": {"Ga": {"coordination": 3.7, "bond_A": 1.956, "bader_charge_e": 1.69}, "Mg": {"coordination": 4.1, "bond_A": 2.072, "bader_charge_e": 1.71}, "Mo": {"coordination": 3.8, "bond_A": 1.89, "bader_charge_e": 2.27}, "N": {"coordination": 3.7, "bond_A": 1.962, "bader_charge_e": -1.72}}}, "gap_eV": {"r²SCAN+rVV10": 1.05, "HSE06": 1.76}}}}, "lowest_free_path_found": {"search": "PET-MAD relaxed 10 paths, towards 1 reversed state. The one that was kept, by its r²SCAN+rVV10 top, began as the route by the layered hexagonal structure, taken by single columns. It has 18 high summits in PET-MAD, of which r²SCAN+rVV10 refined 1.", "barrier_meV_per_formula_unit": {"r²SCAN+rVV10": 101.0, "r²SCAN": 96.1, "PBEsol": 94.9, "LDA": 100.8, "HSE06": 93.0}, "r²SCAN+rVV10": {"barrier_eV_per_cell": 4.85, "barrier_over_the_lowest_uniform_one": 0.3, "columns_at_the_top": {"under a fifth of the way": 10, "on their way": 1, "over four fifths of the way": 13}}, "top": {"r²SCAN+rVV10": {"a_A": 3.227, "c_A": 5.256, "c_over_a": 1.629, "mean_u": 0.5171, "least_and_most_buckling_of_a_column_A": [-0.69, 0.72], "volume_per_cation_site_A3": 23.69, "by_element": {"Ga": {"coordination": 3.8, "bond_A": 1.939, "bader_charge_e": 1.66}, "Mg": {"coordination": 3.9, "bond_A": 2.045, "bader_charge_e": 1.7}, "Mo": {"coordination": 4.0, "bond_A": 1.871, "bader_charge_e": 2.25}, "N": {"coordination": 3.8, "bond_A": 1.947, "bader_charge_e": -1.69}}}, "gap_eV": {"r²SCAN+rVV10": 1.11, "HSE06": 1.83}}}, "changes": {"from": "GaN, stress-free", "the barrier to uniform reversal by the layered hexagonal structure, in meV per formula unit": {"r²SCAN+rVV10": -158.8, "r²SCAN": -155.6, "PBEsol": -155.5, "LDA": -165.1, "HSE06": -153.2, "methods_agree_on_the_sign": "yes"}, "the barrier on the lowest free path found, in meV per formula unit": {"r²SCAN+rVV10": -25.2, "r²SCAN": -23.9, "PBEsol": -23.6, "LDA": -25.8, "HSE06": -23.4, "methods_agree_on_the_sign": "yes"}, "the polarisation that reverses by the layered hexagonal structure, in μC/cm²": {"r²SCAN+rVV10": -4.2, "r²SCAN": -4.1, "PBEsol": -4.1, "LDA": -4.4, "methods_agree_on_the_sign": "yes"}}, "r²SCAN+rVV10_structure_at_the_top_by_the_layered_hexagonal_structure": {"cell_A": [[10.023, 0.0, 0.0], [0.0, 11.574, 0.0], [0.0, 0.0, 9.289]], "fractional_positions": {"Ga": "0.0038 0.9998 0.9679; 0.1670 0.2526 0.9626; 0.0001 0.1645 0.2138; 0.1652 0.4145 0.2275; 0.0010 0.0015 0.4704; 0.1622 0.2519 0.4759; 0.9959 0.1667 0.7249; 0.1610 0.4161 0.7121; 0.0022 0.5016 0.9737; 0.1698 0.7489 0.9671; 0.0069 0.6706 0.2176; 0.1662 0.9161 0.2239; 0.9976 0.5014 0.4657; 0.1675 0.7498 0.4714; 0.9988 0.6697 0.7221; 0.1643 0.9152 0.7145; 0.3289 0.0030 0.9669; 0.4950 0.2502 0.9823; 0.3268 0.1652 0.2270; 0.4967 0.4109 0.2266; 0.4981 0.2486 0.4552; 0.3304 0.1642 0.7119; 0.3325 0.4987 0.9898; 0.4984 0.7448 0.9775; 0.4963 0.9190 0.2424; 0.5010 0.7454 0.4613; 0.5003 0.9161 0.6973; 0.8351 0.2537 0.9760; 0.6705 0.1641 0.2360; 0.6703 0.9977 0.4687; 0.8373 0.2540 0.4624; 0.6710 0.1674 0.7030; 0.8336 0.4195 0.7235; 0.6658 0.4983 0.9989; 0.8338 0.7442 0.9802; 0.8382 0.9161 0.2344; 0.6707 0.5005 0.4386; 0.8334 0.7443 0.4592; 0.6666 0.6739 0.7267; 0.8354 0.9139 0.7050", "Mg": "0.3300 0.0002 0.4718; 0.3331 0.6690 0.2215; 0.3333 0.5006 0.4511; 0.3355 0.6700 0.7172; 0.8378 0.4160 0.2158; 0.6644 0.6710 0.2135", "Mo": "0.5032 0.4154 0.7116; 0.6660 0.0012 0.9693", "N": "0.9995 0.0005 0.2095; 0.1636 0.2493 0.2196; 0.9971 0.1654 0.4721; 0.1582 0.4154 0.4829; 0.9953 0.0007 0.7304; 0.1640 0.2471 0.7207; 0.9994 0.1680 0.9680; 0.1689 0.4173 0.9565; 0.0091 0.5042 0.2155; 0.1635 0.7564 0.2187; 0.9989 0.6657 0.4701; 0.1571 0.9160 0.4733; 0.9974 0.5033 0.7259; 0.1591 0.7532 0.7216; 0.0007 0.6677 0.9705; 0.1680 0.9167 0.9664; 0.3330 0.0022 0.2128; 0.5009 0.2441 0.2195; 0.3324 0.1749 0.4740; 0.5126 0.4106 0.4829; 0.3361 0.9989 0.7267; 0.5028 0.2491 0.7228; 0.3328 0.1689 0.9659; 0.5014 0.4139 0.9565; 0.3340 0.4879 0.2206; 0.4998 0.7636 0.2022; 0.3358 0.6726 0.4737; 0.5102 0.9144 0.4690; 0.3445 0.4869 0.7187; 0.5078 0.7596 0.7388; 0.3326 0.6607 0.9662; 0.5083 0.9257 0.9685; 0.6684 0.0002 0.2084; 0.8328 0.2424 0.2166; 0.6675 0.1642 0.4699; 0.8316 0.4179 0.4786; 0.6692 0.0025 0.7301; 0.8304 0.2517 0.7240; 0.6642 0.1644 0.9679; 0.8310 0.4183 0.9628; 0.6563 0.4936 0.2203; 0.8404 0.7544 0.2181; 0.6669 0.6636 0.4769; 0.8338 0.9165 0.4687; 0.6580 0.5024 0.7218; 0.8334 0.7526 0.7234; 0.6688 0.6612 0.9655; 0.8251 0.9170 0.9698"}}, "run_times": ["one route's r²SCAN+rVV10 relaxations and elastic bands in our DFT code, with starts and steps from PET-MAD (96 atoms): 1,037 s on 4 vCPUs (AMD EPYC).", "a search for paths with PET-MAD, and its r²SCAN+rVV10 saddles in our DFT code (96 atoms): 2,927 s on 8 vCPUs (AMD EPYC).", "a search for paths with PET-MAD, and its r²SCAN+rVV10 saddles in our DFT code (96 atoms): 7,867 s on 16 vCPUs (AMD EPYC 9755).", "r²SCAN+rVV10 single points in our DFT code, with a search for lower electronic states and Bader charges (96 atoms): 913 s on 8 vCPUs (AMD EPYC).", "the phases, bands and saddle relaxed again in r²SCAN, in our DFT code, with steps from PET-MAD (96 atoms): 681 s on 8 vCPUs (AMD EPYC 9755).", "r²SCAN single points in our DFT code, with a search for lower electronic states (96 atoms): 536 s on 8 vCPUs (AMD EPYC 9755).", "the phases, bands and saddle relaxed again in PBEsol, in our DFT code, with steps from PET-MAD (96 atoms): 496 s on 8 vCPUs (AMD EPYC 9755).", "PBEsol single points in our DFT code, with a search for lower electronic states (96 atoms): 192 s on 8 vCPUs (AMD EPYC 9755).", "the phases, bands and saddle relaxed again in LDA, in our DFT code, with steps from PET-MAD (96 atoms): 525 s on 8 vCPUs (AMD EPYC 9755).", "LDA single points in our DFT code, with a search for lower electronic states (96 atoms): 221 s on 8 vCPUs (AMD EPYC 9755).", "HSE06 single points in our DFT code, with a search for lower electronic states (96 atoms): 152 s on one H100.", "r²SCAN+rVV10 single points in our DFT code, with a search for lower electronic states and Berry phases (96 atoms): 376 s on 8 vCPUs (AMD EPYC).", "r²SCAN single points in our DFT code, with a search for lower electronic states and Berry phases (96 atoms): 781 s on 8 vCPUs (AMD EPYC 9755).", "PBEsol single points in our DFT code, with a search for lower electronic states and Berry phases (96 atoms): 183 s on 8 vCPUs (AMD EPYC 9755).", "LDA single points in our DFT code, with a search for lower electronic states and Berry phases (96 atoms): 165 s on 8 vCPUs (AMD EPYC 9755)."]}